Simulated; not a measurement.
{"formula": "Ac2GeI2", "space_group": "R-3m", "property": "spin–orbit splittings at the band edges", "method": {"name": "r²SCAN with spin–orbit coupling", "program": "dft", "known_error": "In our tests on 11 semiconductors with no atom heavier than tellurium, r²SCAN's split-off energies were typically 5% under the measured ones (in Carrier and Wei, arXiv:cond-mat/0403409), while its gaps are usually too narrow, and its spin splittings have had only one test against measurement (Sakano et al., arXiv:1205.3005)."}, "notes": ["The bands, and so the gap, were made self-consistent with spin–orbit coupling, with no atom moved.", "The crystal has an inversion, which with time reversal keeps every level twofold, so no band's spins are split.", "Coordinates of k are in the reciprocal axes of the conventional cell."], "caution": "The crystal's structure or ground state is in some doubt; see the notes after the results.", "values": {"r²SCAN_gap_without_the_coupling_eV": 0.69, "r²SCAN_gap_with_the_coupling_eV": 0.62, "valence_top_at": "zone-boundary point k = (0.5, 0, 0.5)", "conduction_bottom_at": "zone-boundary point k = (0, 0.5, 1)", "valence_spin_splitting_meV": 0, "valence_spin_splitting_coefficient_α_eV_Å": 0, "conduction_spin_splitting_meV": 0, "conduction_spin_splitting_coefficient_α_eV_Å": 0}, "structure": {"cell": {"a": 4.651, "c": 33.017}, "sites": [["Ac", "6c", 0, 0, 0.3857], ["Ge", "3a", 0, 0, 0], ["I", "6c", 0, 0, 0.2168]], "relaxed_in": "r²SCAN+rVV10", "starting_structure": "a calculated one, made by putting other elements into a structure from the Materials Project or the Crystallography Open Database and relaxing it with the learned potential PET-OMat"}, "ground_state": {"method": "r²SCAN+rVV10", "program": "dft", "energy_above_hull_meV_per_atom": 0, "magnetic_order": "none"}, "notes_on_the_results": {"notes": ["Without the coupling, neither edge is a threefold level that lies clear of the other bands, so no split-off energy is given.", "The remaining notes are on the crystal's structure and ground state.", "An estimate puts this formula's other structure higher. It rests on a stored DFT result in the DFT code's r²SCAN+D4, shifted by a fit to the scale of the DFT code's r²SCAN+rVV10. Only the shift depends on a structure that a learned potential relaxed.", "At its size, the gap in r²SCAN+rVV10 is typically 20 to 40% too narrow, by our tests, and can be under half the real one."]}, "run_times": {"this_property": ["r²SCAN single point, 2 runs (5 atoms): 10 s (50 k-points) and 26 s (242 k-points) on 4 vCPUs (Intel Xeon).", "r²SCAN single point with band energies, 2 runs (5 atoms, 121 k-points): 25 s (bands at 33 k-points) and 33 s (bands at 90 k-points) on 4 vCPUs (Intel Xeon).", "r²SCAN+SOC single point with band energies (5 atoms, 100 k-points, with a search for the band edges over many further k-points): 56 s on 16 vCPUs (AMD EPYC).", "Together these used 21 vCPU-minutes."]}}